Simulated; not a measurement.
{"formula": "Dy2O3", "space_group": "Ia-3", "property": "relaxed structure and ground state", "method": {"name": "r²SCAN+rVV10", "program": "our DFT code", "in_general": "The crystal is relaxed with density functional theory in our DFT code, a plane-wave PAW code, using r²SCAN+rVV10, with spin. That is r²SCAN, a meta-GGA functional, with the nonlocal rVV10 term for dispersion forces. DFT starts from a learned potential's guess (PET-MAD or PET-OMat) where that lies near the starting structure, and from the starting structure too where the guess goes far. A few collinear magnetic orders are tried wherever a moment survives, and the relaxation keeps the starting symmetry unless such an order lowers it. All this is at 0 K, for perfectly ordered crystals, without zero-point energy, spin–orbit coupling or a Hubbard U.", "caveats": ["Holding 4f in the core leaves false steps in formation energy. Beyond La's own error against measurement, our sesquioxides in plain r²SCAN are bound too weakly by 0.4 eV for each Pr, 0.25 for Nd and 0.1 for Sm, and too strongly by up to 0.1 for Tb to Er and 0.2 for Tm.", "The steps are smaller in alloys. The energy above competing phases mostly cancels these steps. A frozen 4f shell overstates the lanthanides' contraction. In our r²SCAN tests against measured cells, insulators' volumes were typically 2% too large with Pr or Nd and 1 to 2% too small with Dy to Tm, against 0.5% too large with Y, La or Lu.", "Our PAW files hold the 4f electrons of Dy in the core, as those of a trivalent ion, so its 4f moments and levels are left out unless a method treats that shell by name."]}, "notes": ["Dy is calculated as trivalent, with its 4f electrons held in the core, so their moment and levels are left out. Its PAW file is pslibrary's, regenerated by Quantum ESPRESSO 7.5's atomic code with an added f projector that was set by agreement with VASP.", "Holding 4f in the core leaves false steps in formation energy. Beyond La's own error against measurement, our sesquioxides in plain r²SCAN are bound too weakly by 0.4 eV for each Pr, 0.25 for Nd and 0.1 for Sm, and too strongly by up to 0.1 for Tb to Er and 0.2 for Tm. Gd's and Lu's, with 4f in the valence, are 0.15 and 0.2 too weak on that scale. The steps are smaller in alloys. The energy above competing phases mostly cancels these steps. A frozen 4f shell overstates the lanthanides' contraction. In our r²SCAN tests against measured cells, insulators' volumes were typically 2% too large with Pr or Nd and 1 to 2% too small with Dy to Tm, against 0.5% too large with Y, La or Lu."], "structure": {"cell": {"a": 10.567}, "sites": [["Dy", "8a", 0, 0, 0], ["Dy", "24d", 0.2824, 0, 0.25], ["O", "48e", 0.0986, 0.1412, 0.6294]], "relaxed_in": "r²SCAN+rVV10", "starting_structure": "a calculated one from the Materials Project", "before_relaxation": {"space_group": "Ia-3", "cell": {"a": 10.665}, "sites": [["Dy", "8a", 0, 0, 0], ["Dy", "24d", 0.2821, 0, 0.25], ["O", "48e", 0.0989, 0.1411, 0.6293]]}}, "values": {"volume_Å3_per_atom": 14.75, "density_g_per_cm3": 8.4, "band_gap_eV": 4.44, "least_direct_gap_eV": 4.47, "magnetic_order_without_4f_moments": "none"}, "notes_on_the_results": {"notes": ["Relaxed Dy₂O₃: space group Ia-3, 40 atoms in the primitive cell, 14.75 Å³ per atom, 8.40 g/cm³", "Neighbours: Dy1 has 6 O at 2.28 Å [DyO₆ octahedron, angles 80 to 100°]. Dy2 has 6 O (2 at 2.24, 2 at 2.25 and 2 at 2.33 Å). O has 4 Dy at 2.24 to 2.33 Å. The shortest Dy–Dy distance is 3.50 Å.", "Formation energy: −3.965 eV per atom, from hcp Dy (space group P6_3/mmc; taken without spin, though weak 5d moments would lower it by about 20 meV per atom) and O₂ molecules.", "Magnetism: no moments survive from a start with parallel spins. Dy's 4f moment is left out, since its 4f electrons are held in the core.", "Band gap (r²SCAN+rVV10): 4.44 eV, indirect, from a point near k = (0.5, 0, 0) to Γ. At their nearest, the two edges' k-points lie 0.30 Å⁻¹ apart. The least direct gap is 4.47 eV, at Γ. Here k is in the reciprocal axes of the conventional cell."]}, "run_times": {"this_calculation": ["The learned potential PET-OMat, first guess at the structure, which DFT may not use (40 atoms): 10 s on 4 vCPUs (Intel Xeon).", "Our DFT code, r²SCAN+rVV10 single point, 2 runs (40 atoms): 8 s (3×3×3 k-mesh, spin-polarised) and 13 s (4×4×4 k-mesh) on 16 vCPUs (AMD EPYC).", "Our DFT code, r²SCAN+rVV10 relaxation (40 atoms, 3×3×3 k-mesh, 5 steps): 6 s on 16 vCPUs (AMD EPYC).", "Our DFT code, r²SCAN+rVV10 single point with band energies, 2 runs (40 atoms, 3×3×3 k-mesh): 10 s (bands at 12 k-points) and 12 s (bands at 26 k-points) on 16 vCPUs (AMD EPYC).", "Together these used 14 vCPU-minutes."]}}